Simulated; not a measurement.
{"formula": "CaO", "space_group": "Fm-3m", "property": "the elastic constants, and the bulk, shear and Young's moduli", "method": {"name": "small strains, starting from the crystal as relaxed in BLYP", "program": "our DFT code", "run_in": "BLYP", "as_run": ["Our DFT code strained the relaxed crystal, in BLYP."], "in_general": "The cell is strained slightly along each independent direction, its atoms are relaxed, and the elastic constants are read from the stresses, in the ground state's own method and magnetic order. The moduli are Hill's means for a dense polycrystal at 0 K. They say how a perfect crystal gives at first, and nothing of when it yields or breaks. Our DFT code, VASP or ABINIT gives the forces and stresses, and our own scripts fit the constants to them. Outside our DFT code they also relax the atoms, and they correct VASP's stress for its cutoff."}, "notes": ["Our DFT code strained the relaxed crystal, in BLYP."], "values": {"bulk_modulus_in_GPa": 102, "shear_modulus_in_GPa": 72, "Young's_modulus_in_GPa": 175}, "structure": {"cell": {"a": 4.87}, "sites": [["Ca", "4a", 0, 0, 0], ["O", "4b", 0.5, 0.5, 0.5]], "relaxed_in": "BLYP", "starting_structure": "a measured one from the Crystallography Open Database"}, "notes_on_the_results": {"notes": ["Elastic constants in GPa (atoms relaxed under strains of about 1%): C₁₁ = 190, C₁₂ = 57.8, C₄₄ = 76.1.", "A polycrystal, by Hill's mean: bulk modulus 102 GPa, shear modulus 72.0 GPa, Young's modulus 175 GPa, Poisson's ratio 0.21."]}, "run_times": {"this_calculation": ["Our DFT code, BLYP relaxation in a fixed cell for the elastic constants, 2 runs (2 atoms, 9×9×9 k-mesh, 1 step): 3 s each on 4 vCPUs (Intel Xeon)."]}}